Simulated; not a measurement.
{"material": "AlN with Gd on 33.3% of the cation sites, as a (0001) film at 0% biaxial strain", "wanted": "its permittivity, stiffness and piezoelectric constants", "series": ["AlN with 16 X on cation sites, in a cell of 48 formula units, as a film at 0% strain: the element X changes", "AlN with n Gd on cation sites, in a cell of 48 formula units, as a film at 0% strain: the number n changes", "AlN with 16 Gd on cation sites, in a cell of 48 formula units, as a film: the strain changes"], "method": "Plane-wave PAW DFT in our DFT code, at 0 K, in a neutral periodic cell of 48 formula units, Al32Gd16N48, with a smooth cutoff centred at 570 eV (510 in HSE06). Structures were searched with the learned potential PET-MAD, and relaxed on the forces of r²SCAN+rVV10. The cations are in one fixed quasi-random arrangement. The film is a bulk cell with no surfaces, whose plane is held at this strain from the same composition's stress-free wurtzite phase (positive is tensile). Its height is free. The 4f shell of Gd is held in the core. Values in r²SCAN, PBEsol and LDA are each relaxed again in that functional, on its own lattice. Gaps are between the last filled and the first empty level on four k-points that include Γ, after a search for lower electronic states, and HSE06's are on the r²SCAN+rVV10 structures. Optical permittivities and Born charges are by perturbation theory, on k-points that our DFT code refines. The ions' harmonic response, the stiffness and the Berry phases are by finite differences on the k-point (¼, ¼, ¼).", "definitions": "Permittivities are relative and at fixed strain, stiffnesses are at fixed field, and piezoelectric constants are the proper ones. All are those of one domain, with no part from moving walls, hopping defects or a change of phase. Axis 3 is c, from a cation to the anion that it bonds along c, and the tensors are averaged about it. d33f = e33/C33 and e31f = e31 − e33·C13/C33 are a clamped film's, kt² = e33²/(e33² + ε₀·ε33·C33), and the sound speed is the longitudinal one at open circuit. Stiffnesses are the slopes of the stress in the strained state, and C13 is that of σ3. The effective polar frequency is that at which one vibration with all the Born charges' strength would give the ions' part of the permittivity. The shifts are means along axis 3, for a field or a strain along it, and linearity is tested only there. Coordinations are Hoppe's effective ones.", "known_errors": ["Mean errors of r²SCAN+rVV10 against measurements at room temperature, with marks that were set beforehand: undoped wurtzites' stiffness, 5% on 15 values (mark 10%); undoped wurtzites' piezoelectric constants, 17% on 6 values (mark 20%); undoped wurtzites' static permittivity, 8% on 5 values (mark 15%); AlScN's stiffness, 5% on 14 values (mark 10%) and 8% on 6 changes with doping (mark 50%); AlScN's piezoelectric constants e, 10% on 11 values (mark 20%) and 22% on 2 changes with doping (mark 50%); AlScN's piezoelectric constants d, 13% on 7 values (mark 30%); d33 in wurtzite alloys other than AlScN, 57% on 4 values (mark 30%), which misses; their gain in d33, 37% on 6 changes with doping (mark 50%); AlN alloys' coupling, 36% on 7 values (mark 30%) and 65% on 2 changes with doping (mark 50%), which misses; AlN alloys' sound speed, 6% on 5 values (mark 7%) and 20% on 3 changes with doping (mark 50%); AlN alloys' static permittivity, 19% on 8 values (mark 20%); wurtzites' optical permittivity, 12% on 11 values (mark 10%) and 37% on 5 changes with doping (mark 50%), which misses.", "For AlN and its alloys alone, the sizes were off by these amounts: static permittivity −35 to +15% (9 values); constants e −13 to +24% (14 values); constants d −22 to +28% (9 values); coupling −4 to +94% (7 values); stiffness −16 to +14% (19 values); optical permittivity −6 to −3% (3 values).", "Most alloys' measured values are films' or resonators', and laboratories differ by up to about half, so that error may not all be the method's. Strained films, GaN's piezoelectric constants and hosts other than AlN, GaN and ZnO weren't checked against measurements.", "Against denser k-meshes, in three alloys, the semilocal permittivities, stiffnesses and e33 moved by 0.2% at most, and the shears' e by under 2%.", "In 8 polar cells VASP, along our DFT code's patterns of shifts, differed on average by 12.6% in the ions' part of ε33, 1.2% in e33 and 0.3% in C33.", "In 12 nitride alloys, the standard deviation between two or three quasi-random arrangements was 0 to 8% in e33, 1 to 12% in d33f and 0 to 5% in ε33."], "phases": {"wurtzite": {"static_permittivity_33": {"r²SCAN+rVV10": 13.77, "r²SCAN": 13.88, "PBEsol": 14.49, "LDA": 14.17}, "static_permittivity_11": {"r²SCAN+rVV10": 10.85, "r²SCAN": 10.87, "PBEsol": 11.36, "LDA": 11.2}, "optical_permittivity_33": {"r²SCAN+rVV10": 5.48, "r²SCAN": 5.44, "PBEsol": 6.01, "LDA": 5.95}, "optical_permittivity_11": {"r²SCAN+rVV10": 5.44, "r²SCAN": 5.4, "PBEsol": 5.95, "LDA": 5.91}, "e33_C_per_m2": {"r²SCAN+rVV10": 1.81, "r²SCAN": 1.75, "PBEsol": 1.93, "LDA": 2.01}, "e31_C_per_m2": {"r²SCAN+rVV10": -0.78, "r²SCAN": -0.75, "PBEsol": -0.77, "LDA": -0.81}, "e15_C_per_m2": {"r²SCAN+rVV10": -0.47, "r²SCAN": -0.44, "PBEsol": -0.45, "LDA": -0.47}, "d33f_pm_per_V": {"r²SCAN+rVV10": 7.6, "r²SCAN": 7.38, "PBEsol": 8.79, "LDA": 8.72}, "e31f_C_per_m2": {"r²SCAN+rVV10": -1.69, "r²SCAN": -1.61, "PBEsol": -1.8, "LDA": -1.89}, "thickness_coupling_kt2_percent": {"r²SCAN+rVV10": 10.2, "r²SCAN": 9.5, "PBEsol": 11.7, "LDA": 12.2}, "C33_GPa": {"r²SCAN+rVV10": 238, "r²SCAN": 238, "PBEsol": 220, "LDA": 230}, "C11_GPa": {"r²SCAN+rVV10": 245, "r²SCAN": 245, "PBEsol": 234, "LDA": 245}, "C12_GPa": {"r²SCAN+rVV10": 127, "r²SCAN": 124, "PBEsol": 124, "LDA": 132}, "C13_GPa": {"r²SCAN+rVV10": 119, "r²SCAN": 116, "PBEsol": 117, "LDA": 124}, "C44_GPa": {"r²SCAN+rVV10": 67, "r²SCAN": 68, "PBEsol": 65, "LDA": 66}, "sound_speed_along_c_km_per_s": {"r²SCAN+rVV10": 6.94, "r²SCAN": 6.92, "PBEsol": 6.72, "LDA": 6.82}, "gap_eV": {"r²SCAN+rVV10": 2.95, "r²SCAN": 2.98, "PBEsol": 2.5, "LDA": 2.52, "HSE06": 3.68}, "lattice_constants_A": {"r²SCAN+rVV10": [3.35, 5.236], "r²SCAN": [3.356, 5.247], "PBEsol": [3.354, 5.22], "LDA": [3.327, 5.176]}, "what_explains_them_in_r²SCAN+rVV10": {"c_over_a": 1.563, "mean_u": 0.3894, "least_and_most_buckling_of_a_column_A": [0.26, 0.78], "volume_per_cation_site_A3": 25.44, "density_g_per_cm3": 5.51, "by_element": {"Al": {"coordination": 3.9, "bond_A": 1.924, "bader_charge_e": 2.48, "born_charge_11_33_e": [2.64, 2.74], "shift_against_N_pm_per_MV_per_cm": 0.31, "shift_against_N_pm_per_percent_of_strain": 0.81}, "Gd": {"coordination": 4.0, "bond_A": 2.259, "bader_charge_e": 1.85, "born_charge_11_33_e": [3.21, 3.37], "shift_against_N_pm_per_MV_per_cm": 0.51, "shift_against_N_pm_per_percent_of_strain": 2.13}, "N": {"coordination": 3.3, "bond_A": 1.966, "bader_charge_e": -2.27, "born_charge_11_33_e": [-2.83, -2.95]}}, "mean_stress_in_the_plane_GPa": 0.0, "effective_polar_frequency_11_33_per_cm": [525, 442], "ions'_part_of_the_permittivity_33": {"linear": 8.29, "between fields of ±1 MV/cm": 8.27}, "with_the_ions_clamped": {"e33_C_per_m2": -0.6, "C33_GPa": 357}, "ions'_part_of_e33_C_per_m2": {"linear": 2.41, "between strains of ±0.5%": 2.41}}}}, "changes": {"from": "AlN with Gd on 33.3% of the cation sites, stress-free", "the wurtzite phase's static permittivity along c": {"r²SCAN+rVV10": 0.0, "r²SCAN": 0.0, "PBEsol": 0.0, "LDA": 0.01, "methods_agree_on_the_sign": "too close to tell"}, "the wurtzite phase's e33, in C/m²": {"r²SCAN+rVV10": 0.0, "r²SCAN": 0.0, "PBEsol": 0.0, "LDA": 0.0, "methods_agree_on_the_sign": "too close to tell"}, "the wurtzite phase's d33 with its plane clamped, in pm/V": {"r²SCAN+rVV10": -0.01, "r²SCAN": 0.01, "PBEsol": 0.0, "LDA": 0.01, "methods_agree_on_the_sign": "too close to tell"}, "the wurtzite phase's thickness coupling kt², in %": {"r²SCAN+rVV10": 0.0, "r²SCAN": 0.0, "PBEsol": 0.0, "LDA": 0.0, "methods_agree_on_the_sign": "too close to tell"}, "the wurtzite phase's C33, in GPa": {"r²SCAN+rVV10": 0, "r²SCAN": 1, "PBEsol": 0, "LDA": 0, "methods_agree_on_the_sign": "too close to tell"}}, "r²SCAN+rVV10_structure_of_the_wurtzite_phase": {"cell_A": [[10.049, 0.0, 0.0], [0.0, 11.604, 0.0], [0.0, 0.0, 10.472]], "fractional_positions": {"Al": "0.9992 0.0179 0.9959; 0.1670 0.2410 0.9996; 0.9961 0.1556 0.2459; 0.9921 0.0143 0.5036; 0.1428 0.2576 0.5018; 0.9911 0.1720 0.7495; 0.1577 0.4115 0.7508; 0.9894 0.6771 0.2683; 0.1533 0.9316 0.2636; 0.9844 0.4956 0.5172; 0.9879 0.6707 0.7434; 0.1542 0.9221 0.7530; 0.3306 0.1690 0.2667; 0.5107 0.4042 0.2626; 0.5180 0.2486 0.4867; 0.3379 0.4930 0.0106; 0.5032 0.7427 0.9943; 0.5209 0.9220 0.2635; 0.5228 0.7508 0.5081; 0.5140 0.9061 0.7404; 0.8298 0.2438 0.9875; 0.6767 0.1560 0.2659; 0.6829 0.9954 0.5019; 0.8331 0.2480 0.5085; 0.6768 0.1599 0.7359; 0.8285 0.4111 0.7432; 0.6521 0.4960 0.9930; 0.8437 0.9231 0.2648; 0.6824 0.5021 0.5106; 0.8286 0.7509 0.5114; 0.6753 0.6678 0.7444; 0.8433 0.9251 0.7400", "Gd": "0.1537 0.4070 0.2367; 0.9877 0.4913 0.9752; 0.1426 0.7593 0.0094; 0.1536 0.7608 0.4939; 0.3393 0.9907 0.0090; 0.5095 0.2564 0.0167; 0.3461 0.0030 0.4842; 0.3256 0.1623 0.7341; 0.5103 0.4115 0.7391; 0.3439 0.6766 0.2371; 0.3319 0.4896 0.4857; 0.3362 0.6746 0.7553; 0.6726 0.9999 0.9969; 0.8291 0.4067 0.2541; 0.8181 0.7606 0.9896; 0.6732 0.6673 0.2507", "N": "0.9979 0.0016 0.1868; 0.1645 0.2170 0.1836; 0.9887 0.1712 0.4351; 0.1272 0.4124 0.4489; 0.0010 0.0127 0.6864; 0.1338 0.2604 0.6841; 0.9994 0.1776 0.9362; 0.1874 0.4013 0.9497; 0.9871 0.5333 0.1864; 0.1464 0.7684 0.2366; 0.9696 0.6520 0.4515; 0.1418 0.9461 0.4380; 0.9946 0.4991 0.7086; 0.1397 0.7628 0.7136; 0.9840 0.6677 0.9178; 0.1466 0.9393 0.9327; 0.3423 0.0014 0.2388; 0.5072 0.2379 0.2356; 0.3242 0.2030 0.4497; 0.5376 0.4098 0.4454; 0.3342 0.9668 0.7034; 0.5234 0.2287 0.6673; 0.3259 0.1714 0.9468; 0.4911 0.4322 0.9468; 0.3538 0.4781 0.2044; 0.5161 0.7847 0.1687; 0.3594 0.6830 0.4583; 0.5398 0.9027 0.4411; 0.3093 0.4891 0.6963; 0.5306 0.7532 0.6841; 0.3374 0.6576 0.9849; 0.5091 0.8870 0.9164; 0.6787 0.0010 0.2181; 0.8322 0.2228 0.1750; 0.6802 0.1598 0.4470; 0.8316 0.4104 0.4712; 0.6755 0.9972 0.6882; 0.8329 0.2477 0.6899; 0.6797 0.1725 0.9152; 0.7958 0.3998 0.9296; 0.6465 0.4831 0.1747; 0.8531 0.7710 0.2056; 0.6753 0.6627 0.4626; 0.8438 0.9168 0.4519; 0.6928 0.5134 0.6879; 0.8329 0.7582 0.6966; 0.6436 0.6496 0.9295; 0.8594 0.9381 0.9187"}}, "run_times": ["one phase's search with PET-MAD, and its r²SCAN+rVV10 relaxations in our DFT code (96 atoms): 196 s on 4 vCPUs (AMD EPYC).", "one phase's search with PET-MAD, and its r²SCAN+rVV10 relaxations in our DFT code (96 atoms): 197 s on 8 vCPUs (AMD EPYC).", "one phase's r²SCAN+rVV10 relaxations in our DFT code as a clamped film, with starts and steps from PET-MAD (96 atoms): 103 s on 8 vCPUs (AMD EPYC).", "r²SCAN+rVV10 relaxations and responses to fields and strains, for 1 phase, in our DFT code (96 atoms): 665 s on 16 vCPUs (AMD EPYC).", "the phases relaxed again in r²SCAN, in our DFT code, with steps from PET-MAD (96 atoms): 52 s on 8 vCPUs (AMD EPYC).", "r²SCAN relaxations and responses to fields and strains, for 1 phase, in our DFT code (96 atoms): 351 s on 16 vCPUs (AMD EPYC).", "the phases relaxed again in PBEsol, in our DFT code, with steps from PET-MAD (96 atoms): 52 s on 8 vCPUs (AMD EPYC).", "PBEsol relaxations and responses to fields and strains, for 1 phase, in our DFT code (96 atoms): 312 s on 16 vCPUs (AMD EPYC).", "the phases relaxed again in LDA, in our DFT code, with steps from PET-MAD (96 atoms): 71 s on 8 vCPUs (AMD EPYC).", "LDA relaxations and responses to fields and strains, for 1 phase, in our DFT code (96 atoms): 226 s on 16 vCPUs (AMD EPYC).", "HSE06 single points in our DFT code, with a search for lower electronic states (96 atoms): 10 s on one H200."]}